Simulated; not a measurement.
{"formula": "Ca3GeBr2", "space_group": "Immm", "property": "relaxed structure and formation energy", "method": {"name": "r²SCAN+rVV10", "program": "dft"}, "notes": ["A learned potential took the relaxation's first steps, and DFT finished it. No distortion of lower symmetry was looked for, except any that an order of spins or orbitals brings, so the crystal may be unstable against one.", "The hull is built from a list of measured and predicted phases of these elements, in the same method. Most of those were relaxed by a learned potential and then loosely by DFT, which in a few left the potential's cell as it was.", "A label such as Ca1 counts that element's sites, in the structure's order.", "The formation energy is relative to fcc Ca, diamond Ge and solid Br₂.", "Our list of phases has no other structure of this formula, so none was compared."], "caution": "Some of these results are doubtful; see the notes after them.", "values": {"formation_energy_eV_per_atom": -1.506, "energy_above_hull_meV_per_atom": 18, "cohesive_energy_eV_per_atom": 3.78, "band_gap_eV": 0.29, "gap_is_direct": false, "least_direct_gap_eV": 0.44, "density_g_per_cm3": 3.43, "volume_Å3_per_atom": 28.47, "magnetic_order": "none", "dimensions_of_bonding": 3, "is_polar": false, "nearest_neighbours_Å": {"Ca–Ge": 2.88, "Ca–Br": 2.99}, "neighbours": {"Ca1": "2 Ge at 2.94 Å (180° apart) and 4 Br at 3.25 Å", "Ca2": "2 Ge at 2.88 Å and 4 Br (2 at 2.99 and 2 at 3.22 Å)", "Ge": "6 Ca (4 at 2.88 and 2 at 2.94 Å) [octahedron, angles 82 to 98°]", "Br": "6 Ca (2 at 2.99, 2 at 3.22 and 2 at 3.25 Å) [BrCa₆ octahedron, angles 82 to 98°]"}, "shortest_distances_of_other_pairs_Å": {"Ca–Ca": 3.76}, "lowest_mixture_of_other_formulas": [{"formula": "Ca4GeBr4", "space_group": "C2/m", "share_of_atoms": 0.75, "formation_energy_eV_per_atom": -1.787, "structure_is_by_analogy": true}, {"formula": "Ca2Ge", "space_group": "Pnma", "share_of_atoms": 0.25, "formation_energy_eV_per_atom": -0.733, "structure_is_from": "the Materials Project"}], "energy_above_that_mixture_meV_per_atom": 18}, "structure": {"cell": {"a": 4.353, "b": 5.88, "c": 13.346}, "sites": [["Ca", "2a", 0, 0, 0], ["Ca", "4i", 0, 0, 0.3592], ["Ge", "2d", 0.5, 0, 0.5], ["Br", "4j", 0.5, 0, 0.181]], "relaxed_in": "r²SCAN+rVV10", "before_relaxation": {"source": "a calculated one, made by putting other elements into a structure from the Materials Project or the Crystallography Open Database and relaxing it with the learned potential PET-OMat", "space_group": "Immm", "cell": {"a": 4.433, "b": 5.911, "c": 13.712}, "sites": [["Ca", "2a", 0, 0, 0], ["Ca", "4i", 0, 0, 0.3633], ["Ge", "2d", 0.5, 0, 0.5], ["Br", "4j", 0.5, 0, 0.1797]]}}, "notes_on_the_results": {"notes": ["With a gap as narrow as this crystal's, r²SCAN+rVV10 can put the wrong valley lowest, as it does in Ge.", "Through its 4 Br, Ca1 shares edges with 4 Ca, and corners with 12 Ca (Ca–Br–Ca 82 to 180°). Through its 4 Br, Ca2 shares edges with 5 Ca, and corners with 10 Ca (Ca–Br–Ca 82 to 180°). That count leaves out Ge.", "No moments survive from a start with parallel spins.", "The band gap is indirect, from Γ to the zone-boundary point k = (0, 0, 1). The least direct gap lies at the zone-boundary point k = (0, 0, 1). Here k is in the reciprocal axes of the conventional cell.", "In r²SCAN+rVV10, a gap as narrow as this crystal's is often half the real one, or less."], "on_the_method": {"known_error": "On compounds with a large volume per atom in our tests, it missed measured formation enthalpies by 0.06 eV per atom and volumes by 1.7% on average. Its competing phases and elements may have used any of our builds. Put on one zero, their energies agreed within 0.13 meV per atom in nine of ten, but about one magnetic run in fifty ended in another state."}}, "run_times": {"relaxation_and_ground_state": ["The learned potential PET-MAD, first guess at the structure, which DFT may not use (6 atoms): 9 s on 4 vCPUs (Intel Xeon).", "r²SCAN+rVV10 single point, 4 runs (6 atoms): from 4 s (72 k-points, light settings) to 11 s (72 k-points, spin-polarised, light settings) on 4 vCPUs (Intel Xeon), summing to 33 s.", "r²SCAN+rVV10 relaxation (6 atoms, 120 k-points, 5 steps): 14 s on 4 vCPUs (Intel Xeon).", "r²SCAN+rVV10 single point with band energies (6 atoms, 144 k-points, bands at 136 k-points): 8 s on 16 vCPUs (Intel Xeon).", "r²SCAN+rVV10 single point with band energies (6 atoms, 144 k-points, bands at 8 k-points): 16 s on 4 vCPUs (Intel Xeon).", "Together these used 6.9 vCPU-minutes."]}}